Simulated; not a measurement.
{"formula": "Sr3Al2ZrO9", "space_group": "P-3m1", "property": "orbital make-up of the electronic states", "method": {"name": "r²SCAN, with Löwdin's projections of the states", "program": "our DFT code", "known_error": "In our tests on 61 crystals, our DFT code and VASP agreed within 0.05 eV on a centre and 1 point on a share nine times in ten, but another choice of orbitals often changes a share by 10 to 60% of itself, and typically moves a centre by 0.1 eV, or by 0.3 for an early metal's d and 0.7 for a metal's p."}, "notes": ["Our DFT code projects the states on free atoms' orbitals, made orthogonal by Löwdin's method, and our own script averages over energy, so counts and shares are approximate.", "A shell's centre is the mean energy of the middle 80% of its filled states, over all its element's atoms, and its marks are the means around their 10% and 90% points. Its count includes its share of the bonds, so a formally empty shell has one too.", "What a shell has below the lowest energy that is counted, as in the 2s bands of N, O and F, is left out, so its count can be short.", "Energies are from the Fermi level, and states are counted down to −12 eV. A shell may have gaps between its marks, so its centre is a mean and needn't be a level. Weight in a distant band can pull a mark far out, and the centre too.", "Densities of states are of both spins, and are converged to about 5%, except beside narrow peaks and in dips. Those at the Fermi level are averaged over about 0.1 eV, so beside a steep edge they take in its tail.", "The rest of the states lies in shells that aren't named, such as most elements' outer s, or in no orbital, as between the atoms. Most metals' empty p shells aren't projected on, so their neighbours' counts and shares take in part of that weight.", "The empty d shell of Sr is projected on for the shares, and not for the counts.", "The d shell of Sr is wide enough to take in part of the neighbours' states, so its weight at the Fermi level can be too high.", "The remaining notes are on the crystal's structure and ground state.", "r²SCAN can give a metal moments that are too large, or that the real one lacks, and can choose the wrong order."], "caution": "The crystal's structure or ground state is in some doubt; see the notes after the results.", "structure": {"cell": {"a": 5.533, "c": 6.79}, "sites": [["Sr", "1a", 0, 0, 0], ["Sr", "2d", "1/3", "2/3", 0.3237], ["Al", "2d", "1/3", "2/3", 0.8386], ["Zr", "1b", 0, 0, 0.5], ["O", "3e", 0.5, 0, 0], ["O", "6i", 0.1739, 0.8261, 0.6796]], "relaxed_in": "r²SCAN", "starting_structure": "a calculated one from the Alexandria database"}, "values": {"filled_shells": {"Al 3p": {"electrons_per_atom": 0.6, "centre_eV": -3.54, "lower_mark_eV": -4.6, "upper_mark_eV": -1.9}, "Zr 4d": {"electrons_per_atom": 1.9, "centre_eV": -2.97, "lower_mark_eV": -4.4, "upper_mark_eV": -1.4}, "O 2p": {"electrons_per_atom": 5.1, "centre_eV": -1.98, "lower_mark_eV": -4.1, "upper_mark_eV": -0.4}}, "states_at_the_fermi_level_per_eV_per_atom": 0.31, "mean_states_per_eV_per_atom_in_ranges_from_the_fermi_level": {"−1.5 to 0 eV": 0.86, "−0.3 to 0 eV": 0.68, "0 to 0.3 eV": 0.23, "0 to 1.5 eV": 0.089}, "shares_at_the_fermi_level_percent": {"O 2p": 95, "Sr 4d": 2, "the rest": 2}, "states_at_the_fermi_level_per_eV_per_atom_of_its_element": {"Sr 4d": 0.035, "Al 3p": 0.006, "Zr 4d": 0.017, "O 2p": 0.48}}, "ground_state": {"method": "r²SCAN", "program": "our DFT code", "energy_above_hull_meV_per_atom": 87, "magnetic_order": "ferromagnetic"}, "notes_on_the_results": {"notes": ["Within 1.5 eV of the Fermi level the density of states, per eV and atom and averaged over about 0.1 eV, is highest (1.10) at −0.65 eV. Within 1.5 eV of the Fermi level it is lowest (0.000) at the upper end of that range.", "The remaining notes are on the crystal's structure and ground state.", "The ground state's Fermi level lies about 0.6 eV below a gap of about 4.7 eV, with 2 holes between them for every 15 atoms. The crystal's carriers and moments are those of holes in its anions' p bands. A functional without exact exchange spreads such holes too far, and so can a hybrid on the same symmetric structure. A real crystal would probably trap them, on single anions or in bonds between two, and not be a magnetic metal."]}, "run_times": {"this_property": ["Our DFT code, r²SCAN single point with density of states, 2 runs (15 atoms, 384 k-points, 1,960-point k-mesh for the density of states, spin-polarised): 46 to 49 s each on 16 vCPUs (AMD EPYC).", "Of these, the runs added for the analysis of the shells (methods run: r²SCAN) used 13 vCPU-minutes.", "Of these, the runs added for the analysis of the Fermi level (methods run: r²SCAN) used 12 vCPU-minutes.", "A calculation may also rest on runs that weren't added for it."]}}